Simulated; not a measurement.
{"film": "amorphous In–Ga–Zn oxide (In:Ga:Zn = 3:2:1)", "defect": "one H in an oxygen vacancy", "method": "Plane-wave PAW DFT in VASP 6.6.1, with the potentials In_d, Ga_d_GW, Zn, O and H, at 450 eV, in a periodic amorphous cell of about 72 metal atoms, made self-consistent at the one k-point (¼, ¼, ¼). Each run begins with a rough one in PBEsol, which in a charged cell gives a BRMIX warning, as it starts from neutral atoms. Every run is a single point at a structure that r²SCAN relaxed in our DFT code, in a cell that a learned potential had quenched. A defect's structure is a minimum from a search about one site. It needn't be the lowest there, nor its charge the stable one. The cell has one defect for about 100 O, and a uniform background cancels any charge. Its O are matched to the perfect film's by the least movement, which also names any vacant site, and a distance from the defect is from the nearest of that site and its H. r²SCAN and LAK are meta-GGAs, and HSE06 is a screened hybrid. A hyperfine coupling, as ESR or ENDOR sees it, is between the cell's one unpaired electron and a nucleus, with the atoms at rest, scalar relativity and no spin–orbit coupling. It has an isotropic (Fermi contact) part and a dipolar one, and its principal values include both. The core's polarisation is included for O, and left out for the metals. The nuclear g-factors are 5.586 for ¹H, −0.758 for ¹⁷O, 1.231 for ¹¹⁵In, 1.344 for ⁶⁹Ga and 0.350 for ⁶⁷Zn, from PySCF's table. An atom's spin is that within its own sphere, so the atoms' spins add up to less than one, and H's small sphere holds only about 37% of a neutral H atom's. The spread is the share of the atoms over which the spin lies, by the participation ratio of their spins' sizes. The pattern's standard deviation is that in field of all the ESR lines together, resolved splittings included, from the couplings of all the cell's In, Ga and H, taken as those isotopes, over all directions, at a g of 2 and in a much greater field. It isn't one line's width, and where one nucleus gives most of it, ESR may see separate lines. In, Ga and Zn count as bonded to O within 2.65, 2.35 and 2.5 Å, and to H within 2.45, 2.2 and 2.25, and H to O within 1.3.", "film's_making": "The film is modelled by 8 cubic, periodic and stoichiometric cells of 174 atoms, with no surface and no hydrogen of their own. A learned potential cooled each from a melt, at 10 K/ps from 1,900 to 700 K, at no pressure. r²SCAN relaxed the cells to zero pressure, though a cube keeps a shear stress of about 1 GPa, and aged them: it put a vacancy (neutral, and +2) or a proton at each O, or a hydride beside each metal atom, relaxed, undid that and relaxed again, and kept any form that was over 0.04 eV lower with no O–O or metal–metal bond. A wider search can still find lower ones. A sputtered or ALD film isn't made so, and its structure may differ.", "known_errors": "Such a form is almost never the stable one, and many sites have none. Of about 2,100, 99% lay over the mean of the two neighbouring charges in HSE06, and a neutral H atom by 1.7 to 3.2 eV. In eight small radicals in r²SCAN, each element's largest principal values were on average within 3% of those of PySCF with all electrons. In another, whose spin lies in a p orbital of O, r²SCAN's isotropic part there was 50% too large, and HSE06's 4%. At a Zn with spin in its d shell, the core's term that is left out can exceed the isotropic coupling. In six defects' cells in r²SCAN, four k-points moved the largest isotropic coupling by at most 3%, though in three the gap closed, so a larger cell, which wasn't tried, might not hold the electron so. LAK's and HSE06's values are at r²SCAN's structure, and would differ at their own. No second code has repeated a film.", "lab_check": "Against the largest principal values at ten nuclei, of interstitial Zn in ZnSe, H in CaF₂, muonium in MgO and the radicals ZnH, GaO and InO, HSE06's median miss was 5%, with eight within 30%, which passes our bars of 15% and three quarters. r²SCAN's was 5%, and LAK's 6%. But the only Ga and In among them, in GaO and InO, were 46 and 68% too small in HSE06, 30 and 44% in r²SCAN, and 10 and 12% in LAK. We found no measured coupling of a vacancy, or in a film.", "series": "Hyperfine couplings: single H atoms in oxygen vacancies in amorphous In–Ga–Zn oxide (In:Ga:Zn = 3:2:1)", "cell": {"name": "cell 6, site 150", "atoms_with_no_defect": "In36 Ga24 Zn12 O102", "side_Å": 13.09, "film's_density_g/cm³": 6.15}, "charge": "0", "hydrogen_is": "H on metal", "metals_about_the_vacant_site_in_the_perfect_film": "InGaZn", "atoms_within_4_Å_of_the_defect_or_described_below,_by_their_numbers_in_this_cell,_xyz_in_Å": "the vacant site: 0.00 0.16 0.42; H 173: 0.00 0.00 0.00; Ga 59: -0.66 1.00 -1.13; Zn 64: 1.58 -0.80 0.29; In 5: 0.76 1.48 1.99; O 94: 2.05 1.57 0.32; O 153: -1.76 -0.28 -1.90; O 86: 1.99 -0.23 2.10; O 106: -1.66 -2.00 0.66; O 128: 0.59 1.90 -2.10; O 115: -0.70 0.64 3.37; O 171: -2.86 0.94 1.44; O 162: -1.75 2.51 -0.84; O 124: 1.58 -2.76 0.56; Ga 44: -2.90 -0.91 1.44; O 141: 0.13 -2.56 -2.16; Ga 46: -1.65 -2.12 -2.08; O 93: 3.43 -0.83 -0.49; In 11: -1.13 3.75 0.84; In 19: -0.49 -3.37 1.75; Ga 47: -2.29 1.60 3.12; Zn 66: 1.86 -1.72 3.34; In 7: 2.42 2.90 -1.19; O 117: 0.02 -2.35 3.50; In 34: 4.09 0.93 0.59; In 32: -1.60 4.53 4.62; O 165: -1.52 3.24 2.87", "about_this_form": ["This form is a separate and much higher structure, and not the next lower charge's form with one electron fewer."], "electrons": "one more than O²⁻, OH⁻, H⁻ and H₂ need", "spin's_spread": {"r²SCAN": 0.053, "LAK": 0.05, "HSE06": 0.047}, "atom_with_the_most_spin_in_its_sphere": {"r²SCAN": "In 5", "LAK": "In 5", "HSE06": "In 5"}, "nuclei,_which_are_any_H_and_the_atoms_with_the_most_spin_or_contact_density": [{"nucleus": "¹H of atom 173", "neighbours_(and_how_many_O_each_metal_has)": "Ga at 1.64 Å (3 O), Zn at 1.80 Å (4 O); nearest O at 2.60 and 2.60 Å", "spin_in_s,_p_and_d": {"r²SCAN": "0.010 0.000 0.000", "LAK": "0.010 0.000 0.000", "HSE06": "0.009 0.000 0.000"}, "isotropic_coupling_MHz": {"r²SCAN": 39.4, "LAK": 38.1, "HSE06": 35.0}, "principal_values_MHz": {"r²SCAN": [37.7, 37.8, 42.7], "LAK": [36.3, 36.5, 41.5], "HSE06": [33.1, 33.2, 38.9]}}, {"nucleus": "¹¹⁵In of atom 5", "neighbours": "O at 2.08, 2.11, 2.12 and 2.18 Å; nearest metal Zn at 2.96 Å", "from_the_defect_Å": 2.19, "in_the_perfect_film": "O at 2.06, 2.10, 2.13, 2.14 and 2.15 Å; nearest metal Zn at 3.05 Å", "moved_from_there_Å": 0.06, "spin_in_s,_p_and_d": {"r²SCAN": "0.071 0.057 0.010", "LAK": "0.075 0.064 0.008", "HSE06": "0.081 0.058 0.011"}, "isotropic_coupling_MHz": {"r²SCAN": 2167, "LAK": 2139, "HSE06": 2266}, "principal_values_MHz": {"r²SCAN": [2103, 2108, 2290], "LAK": [2069, 2074, 2275], "HSE06": [2198, 2203, 2398]}}, {"nucleus": "¹¹⁵In of atom 11", "neighbours": "O at 2.11, 2.12, 2.12 and 2.18 Å; nearest metal In at 3.17 Å", "from_the_defect_Å": 3.79, "in_the_perfect_film": "O at 2.07, 2.10, 2.14, 2.21, 2.23 and 2.50 Å; nearest metal In at 3.14 Å", "moved_from_there_Å": 0.26, "spin_in_s,_p_and_d": {"r²SCAN": "0.060 0.040 0.009", "LAK": "0.062 0.044 0.008", "HSE06": "0.067 0.040 0.010"}, "isotropic_coupling_MHz": {"r²SCAN": 1859, "LAK": 1793, "HSE06": 1895}, "principal_values_MHz": {"r²SCAN": [1807, 1809, 1962], "LAK": [1734, 1737, 1908], "HSE06": [1838, 1841, 2005]}}, {"nucleus": "¹⁷O of atom 165", "neighbours_(and_how_many_O_each_metal_has)": "Ga at 1.83 Å (4 O), In at 2.12 Å (4 O), In at 2.18 Å (6 O)", "from_the_defect_Å": 4.22, "in_the_perfect_film": "Ga at 1.83 Å (4 O), In at 2.21 Å (6 O), In at 2.22 Å (6 O)", "moved_from_there_Å": 0.14, "spin_in_s,_p_and_d": {"r²SCAN": "0.009 0.075 0.000", "LAK": "0.009 0.078 0.000", "HSE06": "0.010 0.074 0.000"}, "isotropic_coupling_MHz": {"r²SCAN": -81, "LAK": -84, "HSE06": -84}, "principal_values_MHz": {"r²SCAN": [-66, -67, -111], "LAK": [-70, -70, -113], "HSE06": [-69, -69, -114]}}, {"nucleus": "¹⁷O of atom 94", "neighbours_(and_how_many_O_each_metal_has)": "In at 2.05 Å (5 O), In at 2.11 Å (4 O), In at 2.16 Å (5 O), Zn at 2.42 Å (4 O)", "from_the_defect_Å": 2.49, "in_the_perfect_film": "In at 2.06 Å (5 O), In at 2.07 Å (6 O), In at 2.13 Å (5 O)", "moved_from_there_Å": 1.92, "spin_in_s,_p_and_d": {"r²SCAN": "0.006 0.068 0.000", "LAK": "0.007 0.073 0.000", "HSE06": "0.007 0.066 0.000"}, "isotropic_coupling_MHz": {"r²SCAN": -57.2, "LAK": -60.7, "HSE06": -57.9}, "principal_values_MHz": {"r²SCAN": [-44.1, -44.2, -83.3], "LAK": [-47.7, -48.0, -86.5], "HSE06": [-44.7, -44.8, -84.1]}}, {"nucleus": "¹¹⁵In of atom 34", "neighbours": "O at 2.08, 2.14, 2.16, 2.16 and 2.25 Å; nearest metal Zn at 3.07 Å", "from_the_defect_Å": 4.17, "in_the_perfect_film": "O at 2.07, 2.07, 2.12, 2.15 and 2.28 Å; nearest metal Zn at 3.17 Å", "moved_from_there_Å": 0.34, "spin_in_s,_p_and_d": {"r²SCAN": "0.004 0.002 0.001", "LAK": "0.004 0.003 0.001", "HSE06": "0.004 0.002 0.001"}, "isotropic_coupling_MHz": {"r²SCAN": 131, "LAK": 112, "HSE06": 113}, "principal_values_MHz": {"r²SCAN": [128, 128, 138], "LAK": [108, 109, 119], "HSE06": [109, 109, 119]}}, {"nucleus": "¹¹⁵In of atom 32", "neighbours": "O at 2.09, 2.18, 2.22, 2.22, 2.22 and 2.41 Å; nearest metal Ga at 3.26 Å", "from_the_defect_Å": 6.27, "in_the_perfect_film": "O at 2.10, 2.21, 2.22, 2.22, 2.23 and 2.43 Å; nearest metal Ga at 3.29 Å", "moved_from_there_Å": 0.07, "spin_in_s,_p_and_d": {"r²SCAN": "0.004 0.002 0.001", "LAK": "0.003 0.002 0.001", "HSE06": "0.004 0.002 0.001"}, "isotropic_coupling_MHz": {"r²SCAN": 107, "LAK": 89, "HSE06": 96}, "principal_values_MHz": {"r²SCAN": [103, 104, 113], "LAK": [86, 86, 96], "HSE06": [92, 93, 102]}}], "ESR_pattern's_standard_deviation_mT": {"whole": {"r²SCAN": 293.9, "LAK": 287.2, "HSE06": 303.8}, "without_the_nucleus_that_adds_most": {"r²SCAN": 192.0, "LAK": 184.9, "HSE06": 195.3}}, "run_times": ["r²SCAN single point with spin, and hyperfine couplings, in VASP (174 atoms): 1,597 s on 16 vCPUs (Intel Xeon).", "LAK single point with spin, and hyperfine couplings, in VASP (174 atoms): 1,987 s on 16 vCPUs (AMD EPYC).", "HSE06 single point with spin, and hyperfine couplings, in VASP (174 atoms): 5,990 s on 32 vCPUs (AMD EPYC)."]}